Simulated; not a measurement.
{"formula": "La5Sc4", "space_group": "I4/mmm", "property": "magnetic moments under pressure", "method": {"name": "r²SCAN, from cells of slightly less and more volume with the shape and atoms relaxed, at 0 K", "program": "dft", "known_error": "In our tests of r²SCAN on three strongly magnetic metals, the net moment's fall with pressure was within 12% of the measured one in two of them, but three times too small in YFe₂, and in 29 crystals whose d ln m/d ln V was 1 or more, another meta-GGA found no magnetic order in half, and typically differed by a factor of two in the rest."}, "notes": ["The remaining notes are on the crystal's structure and ground state.", "r²SCAN can give a metal moments that are too large, or that the real one lacks, and can choose the wrong order."], "values": {"log_moment_slope_with_log_volume": 2.43, "hydrostatic_bulk_modulus_GPa": 32.1}, "structure": {"cell": {"a": 10.755, "c": 4.967}, "sites": [["La", "2a", 0, 0, 0], ["La", "8h", 0.332, 0.332, 0], ["Sc", "8i", 0.3507, 0, 0]], "relaxed_in": "r²SCAN", "starting_structure": "a calculated one from the Alexandria database"}, "ground_state": {"method": "r²SCAN", "program": "dft", "energy_above_hull_meV_per_atom": 84, "magnetic_order": "ferrimagnetic"}, "notes_on_the_results": {"notes": ["With 2% less and more volume (steps of 0.02 in ln V), and the shape and atoms relaxed, in the same magnetic order, the pressure changes by +0.66 and −0.62 GPa, which is a bulk modulus of 32.1 GPa. Each 1% of volume changes a by 0.36% and c by 0.28%.", "The integral of the spin density's size, which is 0.55 μB per atom, changes by −4.79% when squeezed and by +4.92% when stretched, so d ln m/d ln V is 2.43. The net moment changes by −0.025 and −0.016 μB per formula unit."]}, "run_times": {"this_property": ["r²SCAN relaxation in a fixed cell, 5 runs (9 atoms, 320 k-points, spin-polarised): from 37 s (1 step) to 95 s (3 steps) on 16 vCPUs (Intel Xeon), summing to 5.0 min."]}}